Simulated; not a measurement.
{"formula": "CsK2VCl6", "space_group": "R3", "property": "effective masses", "method": {"name": "r²SCAN+U+rVV10 without spin–orbit coupling or phonons, as the bare bands' conductivity masses, averaged over each edge's carriers at 300 K", "program": "The DFT code and BoltzTraP2 26.3.1"}, "notes": ["A carrier's mass is the harmonic mean over directions.", "The distance to the next band is the least at one k-point, among the states within 0.1 eV of the edge.", "A density-of-states mass is that of one band with both spins which would hold as many carriers.", "The moments are held in their order, which a real crystal may have lost at 300 K. Another order, even of nearly the same energy, can halve or double a heavy mass.", "These masses can depend strongly on the U, and with the same U two codes differed by a quarter in one of our tests. Real carriers in such a crystal may hop as small polarons, which are left out.", "Coordinates of k are in the reciprocal axes of the conventional cell.", "The remaining notes are on the crystal's structure and ground state.", "In our tests on five chlorides and bromides, the gap in r²SCAN with a U was up to 1.5 eV too narrow.", "r²SCAN+U+rVV10 can choose the wrong magnetic order, or give one to a crystal that really has none."], "caution": "Some of these results are doubtful; see the notes after them.", "structure": {"cell": {"a": 7.577, "c": 19.293}, "sites": [["Cs", "3a", 0, 0, 0], ["K", "3a", 0, 0, 0.2018], ["K", "3a", 0, 0, 0.7183], ["V", "3a", 0, 0, 0.5116], ["Cl", "9b", -0.0013, 0.7452, 0.5865], ["Cl", "9b", 0.076, 0.3938, 0.1098]], "relaxed_in": "r²SCAN+U+rVV10 (U = 1 eV on V)", "starting_structure": "a calculated one from the Alexandria database"}, "values": {"electron_mass_mₑ": 24, "electron_masses_by_direction_mₑ": {"in the ab plane": 22, "along c": 32}, "electron_density_of_states_mass_mₑ": 6.3, "effective_density_of_conduction_states_at_300_K_per_cm3": 3.9e+20, "conduction_bottom_at": "Γ", "distance_to_the_next_conduction_band_of_its_spin_eV": 1.47, "distance_to_the_conduction_bottom_of_the_other_spin_eV": 1.19, "hole_mass_mₑ": 26, "hole_masses_by_direction_mₑ": {"in the ab plane": 23, "along c": 35}, "hole_density_of_states_mass_mₑ": 15, "effective_density_of_valence_states_at_300_K_per_cm3": 1.5e+21, "valence_top_at": "zone-boundary point k = (0.5, 0, 0.5)", "distance_to_the_next_valence_band_of_its_spin_eV": 0.0, "distance_to_the_valence_top_of_the_other_spin_eV": 0.9}, "ground_state": {"method": "r²SCAN+U+rVV10", "program": "dft", "energy_above_hull_meV_per_atom": 84, "magnetic_order": "ferromagnetic", "kind_of_order_is_decided_in_this_method": false}, "notes_on_the_results": {"notes": ["The gap of these bands, 1.66 eV, is well under HSE06's, 3.14, but HSE06 can overstate the gaps of such compounds, so either may be the nearer.", "The remaining notes are on the crystal's structure and ground state.", "The magnetic order is undecided, since the lowest states are too close to rank with confidence. The spins lie 7.6 Å or more apart and hardly couple, so they would be paramagnetic at all but the lowest temperatures.", "The gap depends on the order: in r²SCAN+U+rVV10 and on the same k-points, another state, with opposed spins and no net moment, has a gap that is 0.05 eV wider."], "on_the_method": {"known_error": "We have no test on magnets or on bands as narrow as its electrons' and holes', whose masses depend strongly on the functional and the U, and whose real carriers often hop as small polarons."}}, "run_times": {"this_property": ["r²SCAN+U+rVV10 single point with band energies, 5 runs (10 atoms, 128 k-points, spin-polarised): from 17 s (bands at 1 k-point) to 1.8 min (bands at 320 k-points) on 16 vCPUs (Intel Xeon), summing to 4.9 min.", "BoltzTraP2, band interpolation and Boltzmann transport (10 atoms, 3 bands, 89 irreducible k-points): 3 s on 4 vCPUs (Intel Xeon).", "Together these used 78 vCPU-minutes."]}}